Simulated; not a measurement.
{"formula": "C14H12F2N6O2S", "space_group": "P-1", "property": "band gap", "method": {"name": "HSE06, without phonons or spin–orbit coupling, but for the values that name the coupling", "program": "dft", "known_error": ""}, "notes": ["Coordinates of k are in the reciprocal axes of the conventional cell."], "values": {"band_gap_eV": 3.78, "gap_type": "indirect, but nearly direct", "valence_top_at": "zone-boundary point k = (0.5, 0, −0.5)", "conduction_bottom_at": "zone-boundary point k = (−0.5, 0.5, 0.5)", "least_direct_gap_eV": 3.81, "least_direct_gap_at": "zone-boundary point k = (−0.5, 0.5, 0.5)", "band_gap_with_spin_orbit_eV": 3.78}, "structure": {"cell": {"a": 6.696, "b": 7.38, "c": 15.018, "alpha": 96.52, "beta": 96.69, "gamma": 93.17}, "sites": [["C", "2i", 0.0086, 0.2517, 0.0072], ["C", "2i", 0.1009, 0.7269, 0.9171], ["C", "2i", 0.1394, 0.0085, 0.3156], ["C", "2i", 0.1578, 0.457, 0.1629], ["C", "2i", 0.1949, 0.3384, 0.011], ["C", "2i", 0.2119, 0.0184, 0.2293], ["C", "2i", 0.2154, 0.3853, 0.5328], ["C", "2i", 0.2401, 0.4661, 0.4559], ["C", "2i", 0.2473, 0.4839, 0.6187], ["C", "2i", 0.3013, 0.8268, 0.9221], ["C", "2i", 0.2943, 0.652, 0.4639], ["C", "2i", 0.3027, 0.67, 0.6231], ["C", "2i", 0.3245, 0.7572, 0.5479], ["C", "2i", 0.4357, 0.6052, 0.1957], ["H", "2i", 0.0573, 0.8336, 0.0537], ["H", "2i", 0.0088, 0.0896, 0.3206], ["H", "2i", 0.0939, 0.8666, 0.3215], ["H", "2i", 0.1496, 0.4935, 0.7455], ["H", "2i", 0.215, 0.3856, 0.3902], ["H", "2i", 0.2588, 0.0584, 0.3699], ["H", "2i", 0.2795, 0.9686, 0.9105], ["H", "2i", 0.2896, 0.3345, 0.9572], ["H", "2i", 0.3146, 0.714, 0.4035], ["H", "2i", 0.3852, 0.8303, 0.9891], ["H", "2i", 0.3875, 0.7693, 0.8702], ["H", "2i", 0.3628, 0.903, 0.556], ["O", "2i", 0.2427, 0.1904, 0.8086], ["O", "2i", 0.4271, 0.1495, 0.672], ["N", "2i", 0.0271, 0.6229, 0.8408], ["N", "2i", 0.2073, 0.4067, 0.697], ["N", "2i", 0.2701, 0.0261, 0.1603], ["N", "2i", 0.2669, 0.4408, 0.0898], ["N", "2i", 0.2673, 0.5622, 0.2318], ["N", "2i", 0.4464, 0.5381, 0.1106], ["S", "2i", 0.3533, 0.2629, 0.7429], ["F", "2i", 0.1548, 0.2073, 0.5249], ["F", "2i", 0.3318, 0.7662, 0.7058]], "relaxed_in": "r²SCAN+rVV10", "starting_structure": "a measured one from the Crystallography Open Database"}, "ground_state": {"method": "r²SCAN+rVV10", "program": "dft", "energy_above_hull_meV_per_atom": 321, "band_gap_eV": 2.95, "magnetic_order": "none"}, "notes_on_the_results": {"notes": ["Spin–orbit coupling doesn't change the gap in r²SCAN on this structure, and so is taken not to change HSE06's.", "The remaining notes are on the crystal's structure and ground state.", "Its volume ends 8% smaller than in the measured structure from which it began. The calculation leaves out thermal and zero-point expansion."]}, "run_times": {"this_property": ["HSE06 single point with band energies (74 atoms, 12 k-points, bands at 6 k-points): 46 s on 32 vCPUs (Intel Xeon).", "r²SCAN single point, 2 runs (74 atoms): 7 s (18 k-points) and 41 s (60 k-points) on 16 vCPUs.", "r²SCAN single point with band energies, 2 runs (74 atoms, 18 k-points): 32 s (bands at 96 k-points) and 52 s (bands at 45 k-points) on 16 vCPUs.", "r²SCAN+SOC single point with band energies (74 atoms, 18 k-points, with a search for the band edges over many further k-points): 32 s on 16 vCPUs (AMD EPYC).", "Together these used 68 vCPU-minutes.", "Of these, the runs added for a study of the band edges with spin–orbit coupling (methods run: r²SCAN, r²SCAN+SOC) used 44 vCPU-minutes.", "A calculation may also rest on runs that weren't added for it."]}}